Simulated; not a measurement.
{"formula": "Cs2RbWF6", "space_group": "Fm-3m", "property": "relaxed structure and formation energy", "method": {"name": "r²SCAN+U (U = 3 eV on W)", "program": "dft", "known_error": "On oxides and halides with a U in our tests, it missed measured formation enthalpies by 0.03 eV per atom and volumes by 1% on average. Its competing phases and elements may have used any of our builds. Put on one zero, their energies agreed within 0.13 meV per atom in nine of ten, but about one magnetic run in fifty ended in another state."}, "notes": ["A learned potential took the relaxation's first steps, and DFT finished it. No distortion of lower symmetry was looked for, except any that an order of spins or orbitals brings, so the crystal may be unstable against one.", "The values with spin–orbit coupling rest on a further run, with no atom moved and the spins started along c. All the others leave it out.", "The hull is built from a list of measured and predicted phases of these elements, in the same method. Most of those were relaxed by a learned potential and then loosely by DFT, which in a few left the potential's cell as it was.", "The energies of the metals with a U, and of O₂, F₂ and Cl₂, each have a shift that is fitted to measured formation enthalpies.", "In our tests on fluorides of Cr and Co, the method favoured the metal's higher valence by about 0.2 eV per metal atom, which bears on the energy above the hull.", "The formation energy is relative to bcc Cs, bcc Rb, W's fitted energy and F₂'s fitted energy.", "Our list of phases has no other structure of this formula, so none was compared.", "The formation energy isn't corrected for spin–orbit coupling.", "The gap in r²SCAN+U may be too narrow, but a U on Mo or W can also open a gap in a crystal that is really a metal.", "The magnetic orders were compared without spin–orbit coupling, which is strong on W, and can change which is lowest.", "r²SCAN+U can choose the wrong magnetic order, or give one to a crystal that really has none."], "caution": "Some of these results are doubtful; see the notes after them.", "structure": {"cell": {"a": 9.437}, "sites": [["Cs", "8c", 0.25, 0.25, 0.25], ["Rb", "4a", 0, 0, 0], ["W", "4b", 0.5, 0.5, 0.5], ["F", "24e", 0.2801, 0, 0]], "relaxed_in": "r²SCAN+U (U = 3 eV on W)", "before_relaxation": {"source": "a calculated one from the Alexandria database", "space_group": "Fm-3m", "cell": {"a": 9.63}, "sites": [["Cs", "8c", 0.25, 0.25, 0.25], ["Rb", "4a", 0, 0, 0], ["W", "4b", 0.5, 0.5, 0.5], ["F", "24e", 0.2798, 0, 0]]}}, "values": {"formation_energy_eV_per_atom": -2.887, "energy_above_hull_meV_per_atom": 0, "band_gap_eV": 3.13, "gap_is_direct": false, "least_direct_gap_eV": 3.24, "density_g_per_cm3": 5.13, "volume_Å3_per_atom": 21.01, "magnetic_order": "ferromagnetic", "kind_of_order_is_decided_in_this_method": false, "net_moment_μB_per_formula_unit": 3.0, "band_gap_with_spin_orbit_eV": 2.98, "dimensions_of_bonding": 3, "is_polar": false, "nearest_neighbours_Å": {"W–F": 2.08, "Rb–F": 2.64, "Cs–F": 3.35}, "neighbours": {"Cs": "12 F at 3.35 Å [CsF₁₂ cuboctahedron]", "Rb": "6 F at 2.64 Å [RbF₆ octahedron]", "W": "6 F at 2.08 Å [WF₆ octahedron]", "F": "1 W at 2.08 Å, 1 Rb at 2.64 Å and 4 Cs at 3.35 Å"}, "lowest_mixture_of_other_formulas": [{"formula": "Cs2WF6", "space_group": "P-3m1", "share_of_atoms": 0.675, "formation_energy_eV_per_atom": -2.988, "structure_is_from": "our own calculations"}, {"formula": "RbF", "space_group": "Fm-3m", "share_of_atoms": 0.2, "formation_energy_eV_per_atom": -2.881, "structure_is_from": "the Materials Project"}, {"formula": "CsF", "space_group": "Fm-3m", "share_of_atoms": 0.1, "formation_energy_eV_per_atom": -2.867, "structure_is_from": "the Materials Project"}, {"formula": "W", "share_of_atoms": 0.025}], "energy_above_that_mixture_meV_per_atom": -8}, "notes_on_the_results": {"notes": ["Another state ties with parallel spins, which are shown by convention.", "The lowest orders that were compared lie within 1 meV per magnetic atom of each other, so in this method the crystal would order only below about 10 K, if at all, unless other pairs of spins couple more strongly.", "The lowest calculated mixture of competing phases rests on the fitted energy of W, with which that metal's compounds are usually off by 0.1 eV for each of its atoms, and seldom by over 0.3. Alloys and other metal-rich compounds of W are left out in r²SCAN+U, and one of them might lower the mixture.", "The magnetic order is undecided, since the lowest states are too close to rank with confidence.", "The gap depends on the order: in r²SCAN+U and on the same k-points, another state, with opposed spins and no net moment, has a gap that is 0.12 eV wider.", "Occupations of the d shells' natural orbitals, out of 1 for each spin, with U = 3 eV on W: W, majority 0.99 × 3, 0.22 × 2 and minority 0.20 × 2, 0.09 × 3.", "The band gap is indirect, from X to Γ. Both edges of the gap belong to the majority spin. The least direct gap within one spin lies at Γ."]}, "run_times": {"relaxation_and_ground_state": ["The learned potential PET-MAD, first guess at the structure, which DFT may not use (10 atoms): 10 s on 4 vCPUs (AMD EPYC).", "r²SCAN+U single point, 6 runs (spin-polarised): from 5 s (10 atoms, 4×4×4 k-mesh, light settings) to 14 s (20 atoms, 32 k-points, light settings) on 4 vCPUs (AMD EPYC), summing to 50 s.", "r²SCAN+U single point (20 atoms, 108 k-points, spin-polarised): 7 s on 16 vCPUs (AMD EPYC).", "r²SCAN+U relaxation (10 atoms, 4×4×4 k-mesh, spin-polarised, 5 steps): 11 s on 4 vCPUs (AMD EPYC).", "r²SCAN+U single point (10 atoms, 3×3×3 k-mesh, light settings): 3 s on 4 vCPUs (AMD EPYC).", "r²SCAN+U single point with band energies, 3 runs (10 atoms, spin-polarised): from 7 s (3×3×3 k-mesh, bands at 8 k-points) to 12 s (6×6×6 k-mesh, bands at 20 k-points) on 4 vCPUs (AMD EPYC), summing to 29 s.", "r²SCAN+U+SOC single point with band energies (10 atoms, 3×3×3 k-mesh, bands at 8 k-points): 14 s on 4 vCPUs (AMD EPYC).", "r²SCAN+U+SOC single point with band energies (10 atoms, 3×3×3 k-mesh, with a search for the band edges over many further k-points): 8 s on 16 vCPUs (AMD EPYC).", "Together these used 12 vCPU-minutes."]}}